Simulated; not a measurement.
{"formula": "C8H12Ag2FeN4O2S2", "space_group": "P2_1/c", "property": "Bader charges", "method": {"name": "r²SCAN+rVV10, with Bader's analysis of the density", "program": "our DFT code", "known_error": "In our tests on over 100 crystals, our DFT code's and VASP's mean charges of an element differed by 0.01 e in the median, and by about 0.3 e at most, in perchlorates, where our DFT code's match a calculation with all the electrons."}, "notes": ["Sites are numbered by element in the order of the structure's list, and are given only where an element's atoms differ by 0.05 e or more.", "A Bader charge is not an oxidation state: in a salt it's usually smaller, and in an alloy it also counts how the atoms share the space.", "Our own script averages the atoms' charges, and gives any maximum of the density on a bond between two like atoms of a non-metal or metalloid to those atoms.", "The remaining notes are on the crystal's structure and ground state.", "r²SCAN+rVV10 puts Cu's and Ag's filled d levels too high, so such a compound's gap is typically 0.6 to 1.1 eV too narrow, and can close."], "caution": "The crystal's structure or ground state is in some doubt; see the notes after the results.", "structure": {"cell": {"a": 8.083, "b": 13.814, "c": 7.215, "beta": 117.41}, "sites": [["Ag", "4e", 0.4624, 0.228, 0.8435], ["Fe", "2a", 0, 0, 0], ["C", "4e", 0.0739, 0.6681, 0.0693], ["C", "4e", 0.2717, 0.1639, 0.2265], ["C", "4e", 0.3198, 0.5222, 0.1221], ["C", "4e", 0.3348, 0.6259, 0.5719], ["O", "4e", 0.0124, 0.5495, 0.7673], ["N", "4e", 0.1657, 0.102, 0.1438], ["N", "4e", 0.2078, 0.5762, 0.5364], ["H", "4e", 0.0266, 0.2194, 0.5386], ["H", "4e", 0.0092, 0.6148, 0.1265], ["H", "4e", 0.1835, 0.7073, 0.1987], ["H", "4e", 0.2346, 0.0168, 0.6786], ["H", "4e", 0.3758, 0.0259, 0.5452], ["H", "4e", 0.4331, 0.5608, 0.249], ["S", "4e", 0.1767, 0.6085, 0.9296]], "relaxed_in": "r²SCAN+rVV10", "starting_structure": "a measured one from the Crystallography Open Database"}, "values": {"mean_charges_e": {"Ag": 0.45, "Fe": 1.45, "C": 0.29, "O": -1.28, "N": -1.41, "H": 0.1, "S": 1.21}, "charges_of_unlike_sites_e": {"C1": -0.21, "C2": 0.78, "C3": -0.21, "C4": 0.79}, "mean_basin_volumes_Å3": {"Ag": 27.7, "Fe": 7.8, "C": 12.0, "O": 14.4, "N": 16.7, "H": 5.8, "S": 15.5}}, "ground_state": {"method": "r²SCAN+rVV10", "program": "our DFT code", "energy_above_hull_meV_per_atom": 355, "magnetic_order": "none"}, "notes_on_the_results": {"notes": ["The remaining notes are on the crystal's structure and ground state.", "Its volume ends 13% smaller than in the measured structure from which it began. The calculation leaves out thermal and zero-point expansion.", "An atom of Fe has a shortest bond of 1.89 Å, against 2.10 in the starting structure. So it may have ended in a lower spin state than the real crystal's, and then the structure, moments and gap aren't the real one's."]}, "run_times": {"this_property": ["Our DFT code, r²SCAN+rVV10 single point with Bader charges (62 atoms, 60 k-points): 50 s on 16 vCPUs (AMD EPYC)."]}}